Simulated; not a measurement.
{"formula": "SrLa2Pd9", "space_group": "R-3m", "property": "orbital make-up of the electronic states", "method": {"name": "r²SCAN, with Löwdin's projections of the states", "program": "our DFT code", "known_error": "In our tests on 61 crystals, our DFT code and VASP agreed within 0.05 eV on a centre and 1 point on a share nine times in ten, but another choice of orbitals often changes a share by 10 to 60% of itself, and typically moves a centre by 0.1 eV, or by 0.3 for an early metal's d and 0.7 for a metal's p."}, "notes": ["Our DFT code projects the states on free atoms' orbitals, made orthogonal by Löwdin's method, and our own script averages over energy, so counts and shares are approximate.", "A shell's centre is the mean energy of the middle 80% of its filled states, over all its element's atoms, and its marks are the means around their 10% and 90% points. Its count includes its share of the bonds, so a formally empty shell has one too.", "Energies are from the Fermi level, and states are counted down to −12 eV, or −17 for La 5d. A shell may have gaps between its marks, so its centre is a mean and needn't be a level. Weight in a distant band can pull a mark far out, and the centre too.", "Densities of states are of both spins, and are converged to about 5%, except beside narrow peaks and in dips. Those at the Fermi level are averaged over about 0.1 eV, so beside a steep edge they take in its tail.", "The rest of the states lies in shells that aren't named, such as most elements' outer s, or in no orbital, as between the atoms. Most metals' empty p shells aren't projected on, so their neighbours' counts and shares take in part of that weight.", "The empty d shell of Sr is projected on for the shares, and not for the counts.", "The d shells of Sr and La are wide enough to take in part of the neighbours' states, so their weight in the filled states and at the Fermi level can be too high.", "The f shell of La is empty in the free atom, so its count is mixed in from other states, and its weight in the filled states and at the Fermi level depends much on the projection."], "structure": {"cell": {"a": 5.444, "c": 27.042}, "sites": [["Sr", "3a", 0, 0, 0], ["La", "6c", 0, 0, 0.1369], ["Pd", "3b", 0, 0, 0.5], ["Pd", "6c", 0, 0, 0.3329], ["Pd", "18h", 0.1654, 0.8346, 0.249]], "relaxed_in": "r²SCAN", "starting_structure": "a calculated one from the Alexandria database"}, "values": {"filled_shells": {"La 5d": {"electrons_per_atom": 2.0, "centre_eV": -2.85, "lower_mark_eV": -4.5, "upper_mark_eV": -0.9}, "La 4f": {"electrons_per_atom": 0.2, "centre_eV": -2.3, "lower_mark_eV": -4.0, "upper_mark_eV": -0.8}, "Pd 4d": {"electrons_per_atom": 9.4, "centre_eV": -2.7, "lower_mark_eV": -4.3, "upper_mark_eV": -1.0}}, "states_at_the_fermi_level_per_eV_per_atom": 0.4, "mean_states_per_eV_per_atom_in_ranges_from_the_fermi_level": {"−1.5 to 0 eV": 1.07, "−0.3 to 0 eV": 0.59, "0 to 0.3 eV": 0.37, "0 to 1.5 eV": 0.54}, "shares_at_the_fermi_level_percent": {"Pd 4d": 49, "La 5d": 15, "Sr 4d": 5, "La 4f": 1, "the rest": 30}, "states_at_the_fermi_level_per_eV_per_atom_of_its_element": {"Sr 4d": 0.22, "La 5d": 0.36, "La 4f": 0.028, "Pd 4d": 0.26}}, "ground_state": {"method": "r²SCAN", "program": "our DFT code", "energy_above_hull_meV_per_atom": 32, "magnetic_order": "none"}, "notes_on_the_results": {"notes": ["Within 1.5 eV of the Fermi level the density of states, per eV and atom and averaged over about 0.1 eV, is highest (1.92) at −1.45 eV. Within 1.5 eV of the Fermi level it is lowest (0.26) at +0.35 eV."]}, "run_times": {"this_property": ["Our DFT code, r²SCAN single point with density of states, 2 runs (12 atoms, 8×8×8 k-mesh, 14×14×14 k-mesh for the density of states): 34 to 35 s each on 16 vCPUs (AMD EPYC).", "Of these, the runs added for the analysis of the shells (methods run: r²SCAN) used 9.3 vCPU-minutes.", "Of these, the runs added for the analysis of the Fermi level (methods run: r²SCAN) used 9.1 vCPU-minutes.", "A calculation may also rest on runs that weren't added for it."]}}